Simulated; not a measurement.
{"formula": "TiCoSb", "space_group": "F-43m", "property": "lattice thermal conductivity", "of": {"temperature_K": 300}, "method": {"name": "the phonons' Boltzmann equation with three-phonon, four-phonon and isotope scattering, and wave-like tunnelling between branches, on forces from r²SCAN", "program": "The DFT code, phono3py 4.13 and FourPhonon 1.3, with our own scripts for the force constants", "known_error": "In our test of r²SCAN near 300 K on 44 crystals that are bonded in three dimensions, it lay typically 13% above single crystals' measured values and 50% above polycrystals', and one in ten was off by a factor of 2."}, "notes": ["The crystal is taken as perfectly ordered, and any mixing of its elements on one kind of site, as in a solid solution, would usually lower the conductivity, and greatly if their masses differ widely.", "The conductivity is a mean over directions, for the perfect lattice as it is at 0 K, whether or not that survives to this temperature.", "The force constants were fitted to the forces in 78 randomly displaced supercells, with Born charges found by perturbation theory with r²SCAN.", "The strongest bonds set the cubic forces' share, which says little of a loosely held atom.", "The carriers' medians are weighted by the heat that each mode carries, and that of the free path needn't be the product of the other two. These medians follow whichever modes still carry the heat, so more scattering can raise them.", "Branches are counted from the lowest at each wavevector.", "The phonons' mesh has 4,913 wavevectors, and a listed mode's share of the heat is that of all its equivalent wavevectors together. The modes nearest Γ also stand for the longer waves that the mesh misses, so their shares, and those of the lowest frequencies, depend on the mesh.", "The grains' walls are taken to scatter every phonon.", "Wavevectors q are in the reciprocal axes of the conventional cell.", "The values leave out spin–orbit coupling.", "The remaining notes are on the crystal's structure and ground state.", "The gap in r²SCAN is typically 20 to 30% too narrow, by our tests."], "values": {"conductivity_W_per_m_K": 25, "isotopically_pure_conductivity_W_per_m_K": 26, "conductivity_in_100_nm_grains_W_per_m_K": 13, "frequency_below_which_heat_is_carried_in_100_nm_grains_cm-1": {"50%": 108, "90%": 225}, "percent_of_heat_by_the_lowest_three_branches_in_100_nm_grains": 86, "lattice_thermal_diffusivity_mm2_per_s": 11, "isochoric_heat_capacity_MJ_per_m3_K": 2.26, "heat_carriers": {"median_free_path_nm": 88, "median_speed_km_per_s": 3.1, "median_lifetime_ps": 25, "percent_of_heat_capacity_that_carries_half_the_heat": 2.4}, "frequency_below_which_heat_is_carried_cm-1": {"50%": 84, "90%": 161}, "percent_of_heat_by_frequency_cm-1": {"0 to 25": 5, "25 to 50": 14, "50 to 75": 23, "75 to 100": 19, "100 to 125": 18, "125 to 150": 8, "150 to 175": 5, "175 to 200": 0, "200 to 225": 3, "225 to 250": 3, "over 250": 3}, "percent_of_heat_by_branch": {"1": 27, "2": 30, "3": 35, "4": 3, "5": 2, "6": 1, "7 to 9": 3}, "modes_that_carry_the_most_heat": [{"branch": 3, "at": "q = (1/17, 1/17, 1/17)", "equivalent_wavevectors": 8, "frequency_cm-1": 34, "speed_km_per_s": 5.8, "lifetime_ps": 140, "percent_of_heat": 4.5}, {"branch": 3, "at": "q = (3/17, 1/17, 1/17)", "equivalent_wavevectors": 24, "frequency_cm-1": 66, "speed_km_per_s": 5.7, "lifetime_ps": 41, "percent_of_heat": 2.9}, {"branch": 3, "at": "q = (2/17, 2/17, 0)", "equivalent_wavevectors": 12, "frequency_cm-1": 55, "speed_km_per_s": 5.6, "lifetime_ps": 69, "percent_of_heat": 2.5}, {"branch": 3, "at": "q = (3/17, 3/17, 1/17)", "equivalent_wavevectors": 24, "frequency_cm-1": 83, "speed_km_per_s": 5.2, "lifetime_ps": 38, "percent_of_heat": 1.9}, {"branch": 3, "at": "q = (2/17, 0, 0)", "equivalent_wavevectors": 6, "frequency_cm-1": 41, "speed_km_per_s": 6.1, "lifetime_ps": 63, "percent_of_heat": 1.6}, {"branch": 3, "at": "q = (5/17, 3/17, 1/17)", "equivalent_wavevectors": 48, "frequency_cm-1": 111, "speed_km_per_s": 4.8, "lifetime_ps": 19, "percent_of_heat": 1.6}, {"branch": 1, "at": "q = (2/17, 0, 0)", "equivalent_wavevectors": 6, "frequency_cm-1": 21, "speed_km_per_s": 3.1, "lifetime_ps": 240, "percent_of_heat": 1.6}, {"branch": 2, "at": "q = (2/17, 0, 0)", "equivalent_wavevectors": 6, "frequency_cm-1": 21, "speed_km_per_s": 3.1, "lifetime_ps": 240, "percent_of_heat": 1.6}], "heat_capacity_weighted_anharmonic_linewidth_percent_of_frequency": 0.39, "cubic_forces_at_classical_thermal_displacements_percent_of_harmonic": 13, "four_phonon_percent_of_heat_carrying_phonons_scattering": 3, "tunnelling_percent_of_conductivity": 0}, "measured": ["The measured thermal conductivity of the lattice is about 19 W/(m K), at room temperature (quoted by Zhu et al., Nature Communications, 2018).", "Another published value of the thermal conductivity of the lattice is 25 W/(m K), the higher of two measurements that differ twofold, at 300 K (quoted by Toher et al., arXiv:1407.7789, 2014).", "Defects scatter too, so a real sample's value tends to lie below a perfect crystal's.", "Measured: thermal conductivity 12 W/(m K) (300 K).", "Measured: thermal conductivity 8.07 W/(m K) (half-Heusler, 300 K, lattice part, electronic part subtracted by Wiedemann-Franz law)."], "structure": {"cell": {"a": 5.853}, "sites": [["Ti", "4a", 0, 0, 0], ["Co", "4c", 0.25, 0.25, 0.25], ["Sb", "4b", 0.5, 0.5, 0.5]], "relaxed_in": "r²SCAN", "starting_structure": "a calculated one from the Materials Project"}, "ground_state": {"method": "r²SCAN", "program": "dft", "energy_above_hull_meV_per_atom": 0, "magnetic_order": "none"}, "notes_on_the_results": {"notes": ["The conductivity would be 4% higher without four-phonon scattering, and 3% lower in the relaxation-time approximation.", "Our own correction for the longest sound waves, which phono3py's mesh samples poorly, gives 6% of the conductivity.", "By the fitted force constants, the lowest optical mode at Γ is 237 cm⁻¹, with 46% of its kinetic energy on Sb, 34% on Ti and 20% on Co; and the lowest mode of the waves that double the cell, at X, is 111 cm⁻¹, moving the atoms mostly across the wavevector, with 68% of its kinetic energy on Sb, 16% on Ti and 16% on Co.", "A separate calculation of its harmonic spectrum, by frozen waves, found no imaginary mode at its own wavevectors."]}, "run_times": {"this_property": ["Drawing of randomly displaced supercells: 1 s on 4 vCPUs (AMD EPYC).", "r²SCAN single point, 78 runs: from 13 s (21 atoms, 18 k-points) to 2.8 min (30 atoms, 16 k-points) on 4 vCPUs, summing to 50 min.", "r²SCAN single point, 4 runs (30 atoms): from 18 s (36 k-points) to 39 s (48 k-points) on 16 vCPUs (AMD EPYC), summing to 1.9 min.", "r²SCAN DFPT permittivity and Born charges with their ground state (3 atoms, 7×7×7 k-mesh, further k-points of its own for the field's response): 6 s on 4 vCPUs (Intel Xeon 6975P-C).", "phono3py and FourPhonon, phonon Boltzmann transport with three-phonon scattering and randomly sampled four-phonon processes, after a fit of force constants to given forces (3 atoms, 4,913 three-phonon q-points): 84 s on 16 vCPUs (AMD EPYC).", "Together these used 4.2 vCPU-hours."]}}